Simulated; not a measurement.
{"formula": "EuCuScS3", "space_group": "P2_1/m", "property": "relaxed structure and formation energy", "method": {"name": "r²SCAN", "program": "dft", "known_error": "On compounds other than oxides and halides in our tests, it missed measured formation enthalpies by 0.06 eV per atom and volumes by 1.6% on average. Its competing phases and elements may have used any of our builds. Put on one zero, their energies agreed within 0.13 meV per atom in nine of ten, but about one magnetic run in fifty ended in another state."}, "notes": ["A learned potential took the relaxation's first steps, and DFT finished it. No distortion of lower symmetry was looked for, except any that an order of spins or orbitals brings, so the crystal may be unstable against one.", "The hull is built from a list of measured and predicted phases of these elements, in the same method. Most of those were relaxed by a learned potential and then loosely by DFT, which in a few left the potential's cell as it was.", "In our tests the cohesive energies of 22 transition metals missed by 0.4 eV per atom on average, and a compound carries its elements' errors in proportion.", "A label such as S1 counts that element's sites, in the structure's order.", "r²SCAN can make the volume of a compound of divalent Eu 5% too small.", "r²SCAN can choose the wrong magnetic order in a metal."], "caution": "Some of these results are doubtful; see the notes after them.", "structure": {"cell": {"a": 7.837, "b": 3.789, "c": 8.435, "beta": 104.81}, "sites": [["Eu", "2e", 0.1964, 0.25, 0.2404], ["Cu", "2e", 0.0863, 0.25, 0.5891], ["Sc", "2e", 0.6737, 0.25, 0.1613], ["S", "2e", 0.1058, 0.25, 0.8651], ["S", "2e", 0.556, 0.25, 0.8418], ["S", "2e", 0.7687, 0.25, 0.4775]], "relaxed_in": "r²SCAN", "before_relaxation": {"source": "a calculated one from the Open Quantum Materials Database", "space_group": "P2_1/m", "cell": {"a": 7.788, "b": 3.775, "c": 8.411, "beta": 104.57}, "sites": [["Eu", "2e", 0.1951, 0.25, 0.2453], ["Cu", "2e", 0.0858, 0.25, 0.5917], ["Sc", "2e", 0.674, 0.25, 0.1608], ["S", "2e", 0.1048, 0.25, 0.8682], ["S", "2e", 0.557, 0.25, 0.8411], ["S", "2e", 0.7662, 0.25, 0.4772]]}}, "values": {"formation_energy_eV_per_atom": -1.843, "energy_above_hull_meV_per_atom": 10, "cohesive_energy_eV_per_atom": 5.0, "band_gap_eV": 0.0, "states_at_fermi_level_per_eV_per_atom": 0.29, "unenhanced_sommerfeld_coefficient_mJ_per_K2_per_mol_of_atoms": 0.68, "density_g_per_cm3": 4.89, "volume_Å3_per_atom": 20.18, "magnetic_order": "antiferromagnetic", "kind_of_order_is_decided_in_this_method": false, "net_moment_μB_per_formula_unit": 0.0, "dimensions_of_bonding": 3, "is_polar": false, "nearest_neighbours_Å": {"Cu–S": 2.29, "Sc–S": 2.58, "Eu–S": 2.92}, "neighbours": {"Eu": "7 S at 2.92 to 3.06 Å, 3 Cu (1 at 3.27 and 2 at 3.49 Å) and 2 Eu at 3.79 Å", "Cu": "4 S (1 at 2.29, 2 at 2.35 and 1 at 2.43 Å), 2 Cu at 2.58 Å, 2 Sc at 3.09 Å and 1 Eu at 3.27 Å [CuS₄ tetrahedron, angles 101 to 115°]", "Sc": "6 S (1 at 2.58, 4 at 2.61 and 1 at 2.62 Å) and 2 Cu at 3.09 Å [ScS₆ octahedron, angles 86 to 94°]", "S1": "1 Cu at 2.29 Å, 2 Sc at 2.61 Å and 3 Eu (2 at 2.99 and 1 at 3.06 Å)", "S2": "3 Sc (2 at 2.61 and 1 at 2.62 Å) and 2 Eu at 2.92 Å", "S3": "3 Cu (2 at 2.35 and 1 at 2.43 Å), 1 Sc at 2.58 Å and 2 Eu at 3.00 Å"}, "shortest_distances_of_other_pairs_Å": {"Sc–Sc": 3.79, "Eu–Sc": 3.96}, "lowest_mixture_of_other_formulas": [{"formula": "EuSc2S4", "space_group": "Pnma", "share_of_atoms": 0.389, "formation_energy_eV_per_atom": -2.314, "structure_is_by_analogy": true}, {"formula": "Eu2CuS3", "space_group": "Pnma", "share_of_atoms": 0.333, "formation_energy_eV_per_atom": -1.831, "structure_is_by_analogy": true}, {"formula": "CuScS2", "space_group": "P3m1", "share_of_atoms": 0.222, "formation_energy_eV_per_atom": -1.493, "structure_is_from": "the Materials Project"}, {"formula": "Cu", "share_of_atoms": 0.056}], "energy_above_that_mixture_meV_per_atom": -1}, "measured": ["Measured on EuScCuS3 (Cmcm): band gap 1.63 eV (powder, diffuse reflectance)."], "notes_on_the_results": {"notes": ["The states at the Fermi level are averaged over about 0.1 eV. Its bands overlap so little that this average may be what gives it most of them, so they and the Sommerfeld coefficient are only rough.", "Through its 7 S, Eu shares faces with 2 Eu, edges with 2 Eu, 3 Cu and 4 Sc, and corners with 3 Cu and 6 Sc. Through its 4 S, Cu shares edges with 3 Eu, 2 Cu and 2 Sc, and corners with 3 Eu, 2 Cu (Cu–S–Cu 107°) and 1 Sc. Through its 6 S, Sc shares edges with 4 Eu, 2 Cu and 4 Sc, and corners with 6 Eu and 1 Cu.", "The formation energy is relative to distorted bcc Eu (antiferromagnetic in r²SCAN), fcc Cu, hcp Sc (ferromagnetic in r²SCAN, unlike the real metal; the moments lower that metal by about 40 meV per Sc atom) and orthorhombic S₈.", "The crystal lies 10 meV per atom above another structure of this formula, one built by analogy with a form of BaCuScS₃, in space group Cmcm. That structure has a formation energy of −1.853 eV per atom and 19.5 Å³ per atom, and is listed with 12 atoms in its primitive cell. On its own mesh of k-points, that structure's gap is 0.1 eV in r²SCAN (a full calculation may find another magnetic order, and a gap that differs by about 1 eV).", "The magnetic order is undecided, since the lowest states are too close to rank with confidence.", "Any gap is under 0.05 eV, as the valence and conduction bands touch or nearly do. r²SCAN puts europium's filled 4f states too high, which often closes a gap. In that functional the crystal's electrons nearly fill whole bands, so the real one may well be a semiconductor."]}, "run_times": {"relaxation_and_ground_state": ["The learned potential PET-OMat, first guess at the structure, which DFT may not use (12 atoms): 9 s on 4 vCPUs (Intel Xeon).", "r²SCAN single point (12 atoms, 36 k-points, spin-polarised): 11 s on 4 vCPUs (Intel Xeon).", "r²SCAN single point, 13 runs (spin-polarised): from 7 s (12 atoms, 192 k-points, light settings) to 43 s (24 atoms, 96 k-points, light settings) on 16 vCPUs, summing to 6.1 min.", "r²SCAN relaxation (12 atoms, 168 k-points, spin-polarised, 6 steps): 41 s on 16 vCPUs (Intel Xeon).", "r²SCAN single point with band energies, 2 runs (12 atoms, 378 k-points, spin-polarised): 39 s (bands at 286 k-points) and 51 s (bands at 22 k-points) on 16 vCPUs.", "Together these used 2.2 vCPU-hours."]}}